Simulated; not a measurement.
{"formula": "CsNbB2O6", "space_group": "Pmn2_1", "property": "the gap and the moments in a hybrid functional", "method": {"name": "a hybrid functional, starting from the crystal as relaxed in r²SCAN", "program": "dft", "settings": {"hybrid": "r2SCAN0"}, "run_in": "r²SCAN0", "as_run": ["The DFT code calculated the crystal as relaxed in r²SCAN, with no atom moved, in r²SCAN0, which has 25% exact exchange at every range, with the rest of exchange and correlation from r²SCAN."], "in_general": "Bands and any moments are made self-consistent in the hybrid from the ground state's magnetic order, with atoms held and without spin–orbit coupling. The less a crystal screens, the more exact exchange it needs. In our tests against 125 nonmagnetic solids' measured gaps, HSE06 was mostly nearer where PBE0 gave under 5 eV, which averaged 0.5 too wide. PBE0 was nearer above. Beyond 6.5 eV both fell short. The DFT code gives the levels and the moments, and our own scripts find the band edges among them."}, "notes": ["The DFT code calculated the crystal as relaxed in r²SCAN, with no atom moved, in r²SCAN0, which has 25% exact exchange at every range, with the rest of exchange and correlation from r²SCAN."], "structure": {"cell": {"a": 7.579, "b": 3.996, "c": 9.766}, "sites": [["Cs", "2a", 0, 0.0305, 0], ["Nb", "2a", 0, 0.3859, 0.3897], ["B", "4b", 0.1632, 0.5111, 0.678], ["O", "2a", 0, 0.5346, 0.7439], ["O", "2a", 0, 0.937, 0.3889], ["O", "4b", 0.1765, 0.4408, 0.5429], ["O", "4b", 0.191, 0.4346, 0.2551]], "relaxed_in": "r²SCAN", "starting_structure": "a measured one from the Crystallography Open Database"}, "values": {"band_gap_by_r²SCAN0_in_eV": 5.92}, "notes_on_the_results": {"notes": ["Band gap (r²SCAN0): 5.92 eV, indirect, from the zone-boundary point k = (0, 0.5, 0) to Γ. The least direct gap is 6.20 eV, at Γ. r²SCAN's own gap is 3.81 eV, and its least direct gap is 4.00 eV. Here k is in the reciprocal axes of the conventional cell."]}, "run_times": {"this_calculation": ["r²SCAN0 single point with band energies (20 atoms, 20 k-points, bands at 7 k-points): 42 s on 16 vCPUs (Intel Xeon)."]}}